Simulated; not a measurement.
{"formula": "InSb", "space_group": "F-43m", "property": "relaxed structure and formation energy", "method": {"name": "r²SCAN+rVV10", "program": "dft", "known_error": "On compounds with a large volume per atom in our tests, it missed measured formation enthalpies by 0.06 eV per atom and volumes by 1.7% on average."}, "notes": ["A learned potential took the relaxation's first steps, and DFT finished it. No distortion of lower symmetry was looked for, except any that an order of spins or orbitals brings, so the crystal may be unstable against one.", "The values with spin–orbit coupling rest on a further run, with no atom moved. All the others leave it out.", "The hull is built from a list of measured and predicted phases of these elements, in the same method. Most of those were relaxed by a learned potential and then loosely by DFT, which in a few left the potential's cell as it was.", "The formation energy is relative to fcc In and rhombohedral Sb.", "With spin–orbit coupling a gap in r²SCAN+rVV10 is usually too narrow, so it needn't be nearer the real one than the gap without."], "caution": "Some of these results are doubtful; see the notes after them.", "structure": {"cell": {"a": 6.522}, "sites": [["In", "4a", 0, 0, 0], ["Sb", "4c", 0.25, 0.25, 0.25]], "relaxed_in": "r²SCAN+rVV10", "before_relaxation": {"source": "a measured one from the Crystallography Open Database", "space_group": "F-43m", "cell": {"a": 6.487}, "sites": [["In", "4a", 0, 0, 0], ["Sb", "4c", 0.25, 0.25, 0.25]]}}, "values": {"formation_energy_eV_per_atom": -0.201, "energy_above_hull_meV_per_atom": 0, "cohesive_energy_eV_per_atom": 2.92, "band_gap_eV": 0.11, "gap_is_direct": true, "least_direct_gap_eV": 0.11, "density_g_per_cm3": 5.67, "volume_Å3_per_atom": 34.67, "magnetic_order": "none", "formation_energy_with_spin_orbit_eV_per_atom": -0.204, "band_gap_with_spin_orbit_eV": 0.0, "dimensions_of_bonding": 3, "is_polar": false, "nearest_neighbours_Å": {"In–Sb": 2.82}, "neighbours": {"In": "4 Sb at 2.82 Å [tetrahedron]", "Sb": "4 In at 2.82 Å [tetrahedron]"}, "lowest_mixture_of_other_formulas": [{"formula": "In5Sb3", "space_group": "I4/mcm", "share_of_atoms": 0.667, "formation_energy_eV_per_atom": -0.014, "structure_is_from": "the Materials Project"}, {"formula": "InSb3", "space_group": "R-3m", "share_of_atoms": 0.333, "formation_energy_eV_per_atom": -0.025, "structure_is_by_analogy": true}], "energy_above_that_mixture_meV_per_atom": -183}, "measured": ["Measured at an unlisted temperature: a = 6.487 Å (Kolm et al., Physical Review 108, 965, 1957; COD 1538815). The relaxed volume is 1.6% larger.", "The measured enthalpy of formation is −0.158 eV per atom, at room temperature, taken here to be of the form with space group F-43m (quoted by Buckeridge et al., arXiv:1907.13063, 2019).", "The measured cohesive energy is 2.81 eV per atom, with the zero-point energy taken out (quoted by Jana and Śmiga, arXiv:2611.38481, 2026).", "The measured band gap is 0.236 eV, at 4.2 K, by infrared transmission, on a film, taken here to be of the form with space group F-43m (Dai et al., Applied Physics Letters, 1998).", "The measured electron mass is 0.013 mₑ, by microwave cyclotron resonance (quoted by Xia et al., arXiv:2109.05241, 2021).", "The measured hole mass is 0.015 mₑ, for light holes (quoted by Buckeridge et al., arXiv:1907.13063, 2019).", "The measured bulk modulus is 48.1 GPa (quoted by Buckeridge et al., arXiv:1907.13063, 2019).", "The measured isotropic shear modulus is 22.1 GPa, from the elastic constants (quoted by Toher et al., arXiv:1611.05714, 2016).", "The measured isotropic Poisson's ratio is 0.298, from the elastic constants (quoted by Toher et al., arXiv:1611.05714, 2016).", "The measured hardness is 2.2 GPa, a Knoop hardness (quoted by Zhou et al., arXiv:0912.4942, 2009).", "The measured Debye temperature is 205 K, from the elastic constants, on a single crystal (Slutsky and Garland, Physical Review, 1959).", "The measured melting point is 800 K, by drop calorimetry (Yamaguchi et al., Journal of the Japan Institute of Metals and Materials, 1989).", "The measured heat capacity is 24.75 J/(K·mol of atoms), at 298.15 K, from a thermochemical table (quoted by the CRC Handbook of Chemistry and Physics, 2000).", "The measured standard entropy is 43.1 J/(K·mol of atoms), at 298.15 K, from a thermochemical table (quoted by the CRC Handbook of Chemistry and Physics, 2000).", "The measured linear thermal expansion is 5.04 × 10⁻⁶/K, at 300 K (quoted by Adachi, Properties of Semiconductor Alloys, 2009).", "The measured thermal conductivity of the lattice is 16.5 W/(m K) (quoted by Toberer et al., Journal of Materials Chemistry, 2011).", "The measured highest Raman-active phonon that isn't an LO mode is 180 cm⁻¹, at room temperature, by Raman scattering (Liu et al., arXiv:1704.04770, 2017).", "The measured static permittivity is 17.88, at 4 K, by infrared measurement (quoted by Young and Frederikse, Journal of Physical and Chemical Reference Data, 1973).", "The measured electronic permittivity is 15.68, at 300 K (quoted by Skelton et al., arXiv:2005.00277, 2020).", "The measured refractive index is 3.95, for light of 10.06 μm (quoted by Ballard et al., University of Michigan Report 2389-11-S, 1959).", "The measured electron mobility is about 77000 cm²/(V s), at 300 K, by the Hall effect, on pure n-type samples (quoted by the Ioffe Institute's archive of semiconductors).", "The measured hole mobility is about 850 cm²/(V s), at 300 K, by the Hall effect, on pure p-type samples (quoted by the Ioffe Institute's archive of semiconductors).", "The measured electron affinity is 4.59 eV (quoted by Menon et al., Nanoscale Advances, 2023).", "The measured heat of fusion is 22.52 kJ per mole of atoms, at 800 K, by drop calorimetry (Yamaguchi et al., Journal of the Japan Institute of Metals and Materials, 1989).", "The measured elastic constants are C₁₁ = 69.2 GPa, C₁₂ = 37.9 GPa and C₄₄ = 31.3 GPa (quoted by Buckeridge et al., arXiv:1907.13063, 2019).", "A measured enthalpy of formation is usually for about 298 K, and from the elements in their standard states. It includes zero-point motion and the heat that the compound and its elements take up from 0 K, which a calculated formation energy leaves out.", "Zero-point motion, which a calculated cohesive energy leaves out, lowers the real one.", "A measured gap includes the effects of vibrations and of spin–orbit coupling, which usually narrow it, and an optical one is lower again by the exciton's binding. Where the gap is indirect, a value that isn't said to be direct or indirect may be the lowest direct gap.", "Measured: band gap 0.17 eV (ZnS type, 298 K).", "Measured: band gap 0.18 eV (sphalerite, at Γ).", "Measured: band gap 0.23 eV (zinc blende, literature experimental data extrapolated to 0 K).", "Measured: band gap 0.17 eV (zincblende, 300 K).", "Measured: cohesive energy 128 kcal/mol (four-coordinate structure).", "Measured: cohesive energy 2.8 eV per atom (zincblende).", "Measured: density 5.78 g/cm³ (zincblende, 298 K).", "Measured: density 5.78 g/cm³ (300 K).", "Measured: density 5780 kg/m³ (zincblende, 298 K).", "Measured: formation enthalpy -30.5 kJ/mol (zincblende, 300 K).", "Measured: formation enthalpy -0.16 eV/atom (298 K, thermochemical tables).", "Measured: formation enthalpy -30.5 kJ/mol (298.15 K).", "Measured: volume 33.98 Å³/atom (diffraction).", "Measured: volume 34.12 Å³/atom (diffraction).", "Measured: volume 33.85 Å³/atom (diffraction)."], "notes_on_the_results": {"notes": ["With a gap as narrow as this crystal's, r²SCAN+rVV10 can put the wrong valley lowest, as it does in Ge.", "Another structure of this formula, one from the Materials Project in space group P6_3mc, lies 9 meV per atom above the crystal.", "The relaxed crystal is itself among the listed phases, one from the Materials Project, and the Materials Project or the COD lists a sample in its space group.", "No moments survive from a start with parallel spins.", "The band gap is direct, at Γ.", "With spin–orbit coupling it has no gap, as the valence and conduction bands touch.", "In r²SCAN+rVV10, a gap as narrow as this crystal's is often half the real one, or less."]}, "run_times": {"relaxation_and_ground_state": ["r²SCAN+rVV10 single point, 5 runs (2 atoms): from 2 s (6×6×6 k-mesh, light settings) to 7 s (5×5×5 k-mesh, spin-polarised) on 4 vCPUs (Intel Xeon), summing to 21 s.", "r²SCAN+rVV10 relaxation (2 atoms, 11×11×11 k-mesh, 4 steps): 19 s on 4 vCPUs (Intel Xeon).", "r²SCAN+rVV10 single point with band energies, 3 runs (2 atoms, 7×7×7 k-mesh): from 3 s (bands at 2 k-points) to 4 s (bands at 72 k-points) on 4 vCPUs (Intel Xeon), summing to 10 s.", "r²SCAN+rVV10+SOC single point with band energies (2 atoms, 6×6×6 k-mesh, bands at 7 k-points): 20 s on 4 vCPUs (Intel Xeon).", "Together these used 4.7 vCPU-minutes."]}}